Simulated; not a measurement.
{"formula": "MnNi4", "space_group": "Immm", "property": "relaxed structure and formation energy", "method": {"name": "r²SCAN", "program": "dft", "known_error": "On magnetic metals in our tests, it missed measured formation enthalpies by 0.08 eV per atom and volumes by 2% on average. Its competing phases and elements may have used any of our builds. Put on one zero, their energies agreed within 0.13 meV per atom in nine of ten, but about one magnetic run in fifty ended in another state."}, "notes": ["A learned potential took the relaxation's first steps, and DFT finished it. No distortion of lower symmetry was looked for, except any that an order of spins or orbitals brings, so the crystal may be unstable against one.", "The hull is built from a list of measured and predicted phases of these elements, in the same method. Most of those were relaxed by a learned potential and then loosely by DFT, which in a few left the potential's cell as it was.", "In our tests the cohesive energies of 22 transition metals missed by 0.4 eV per atom on average, and a compound carries its elements' errors in proportion.", "The states at the Fermi level are averaged over about 0.1 eV.", "A label such as Ni1 counts that element's sites, in the structure's order.", "The formation energy is relative to antiferromagnetic δ-Mn (lower in r²SCAN than its usual form) and ferromagnetic fcc Ni.", "r²SCAN can give a metal moments that are too large, or that the real one lacks, and can choose the wrong order."], "values": {"formation_energy_eV_per_atom": -0.089, "energy_above_hull_meV_per_atom": 74, "cohesive_energy_eV_per_atom": 4.46, "band_gap_eV": 0.0, "states_at_fermi_level_per_eV_per_atom": 0.69, "unenhanced_sommerfeld_coefficient_mJ_per_K2_per_mol_of_atoms": 1.63, "density_g_per_cm3": 8.62, "volume_Å3_per_atom": 11.17, "magnetic_order": "ferromagnetic", "kind_of_order_is_decided_in_this_method": true, "net_moment_μB_per_formula_unit": 6.54, "dimensions_of_bonding": 3, "is_polar": false, "nearest_neighbours_Å": {"Ni–Ni": 2.44, "Mn–Ni": 2.52}, "neighbours": {"Mn": "10 Ni (8 at 2.52 and 2 at 2.57 Å) and 2 Mn at 2.57 Å [cuboctahedron]", "Ni1": "11 Ni at 2.44 to 2.57 Å and 1 Mn at 2.57 Å [cuboctahedron]", "Ni2": "8 Ni at 2.44 to 2.67 Å and 4 Mn at 2.52 Å [cuboctahedron]"}, "lowest_mixture_of_other_formulas": [{"formula": "MnNi3", "space_group": "Pm-3m", "share_of_atoms": 0.8, "formation_energy_eV_per_atom": -0.203, "structure_is_from": "the Materials Project"}, {"formula": "Ni", "share_of_atoms": 0.2}], "energy_above_that_mixture_meV_per_atom": 74}, "measured": ["Measured on Ni0.8Mn0.2 (alloy): saturation moment per atom 0.43 μB (96 K, at elevated temperature, not extrapolated to 0 K, magnetization)."], "structure": {"cell": {"a": 2.574, "b": 3.417, "c": 12.697}, "sites": [["Mn", "2a", 0, 0, 0], ["Ni", "4i", 0, 0, 0.2025], ["Ni", "4i", 0, 0, 0.3948]], "relaxed_in": "r²SCAN", "before_relaxation": {"source": "a calculated one from the Alexandria database", "space_group": "Immm", "cell": {"a": 2.556, "b": 3.498, "c": 12.682}, "sites": [["Mn", "2a", 0, 0, 0], ["Ni", "4i", 0, 0, 0.202], ["Ni", "4i", 0, 0, 0.3974]]}}, "notes_on_the_results": {"notes": ["Another structure of this formula, one from Alexandria in space group I4/m, lies 20 meV per atom below the crystal. That structure has a formation energy of −0.109 eV per atom and 11.1 Å³ per atom, and is listed with 5 atoms in its primitive cell. On its own mesh of k-points, that structure's gap is zero in r²SCAN."]}, "run_times": {"relaxation_and_ground_state": ["The learned potential PET-OMat, first guess at the structure, which DFT may not use (5 atoms): 9 s on 4 vCPUs (AMD EPYC).", "r²SCAN single point, 6 runs (5 atoms, spin-polarised): from 9 s (160 k-points) to 30 s (1,620 k-points) on 4 vCPUs (AMD EPYC), summing to 1.9 min.", "r²SCAN single point, 8 runs (spin-polarised): from 10 s (10 atoms, 480 k-points, light settings) to 57 s (20 atoms, 240 k-points, light settings) on 16 vCPUs (AMD EPYC), summing to 3.4 min.", "r²SCAN relaxation, 6 runs (spin-polarised): from 13 s (5 atoms, 675 k-points, 6 steps) to 79 s (20 atoms, 400 k-points, 7 steps) on 16 vCPUs (AMD EPYC), summing to 2.9 min.", "r²SCAN single point (10 atoms, 486 k-points, spin-polarised, light settings): 2.4 min on 16 vCPUs (AMD EPYC).", "r²SCAN single point with band energies (5 atoms, 1,620 k-points, bands at 591 k-points, spin-polarised): 15 s on 16 vCPUs (AMD EPYC).", "Together these used 2.5 vCPU-hours."]}}